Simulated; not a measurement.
{"formula": "Zr4Ag3Au", "space_group": "P4mm", "property": "orbital make-up of the electronic states", "method": {"name": "r²SCAN, with Löwdin's projections of the states", "program": "our DFT code", "known_error": "In our tests on 61 crystals, our DFT code and VASP agreed within 0.05 eV on a centre and 1 point on a share nine times in ten, but another choice of orbitals often changes a share by 10 to 60% of itself, and typically moves a centre by 0.1 eV, or by 0.3 for an early metal's d and 0.7 for a metal's p."}, "notes": ["Our DFT code projects the states on free atoms' orbitals, made orthogonal by Löwdin's method, and our own script averages over energy, so counts and shares are approximate.", "A shell's centre is the mean energy of the middle 80% of its filled states, over all its element's atoms, and its marks are the means around their 10% and 90% points. Its count includes its share of the bonds, so a formally empty shell has one too.", "Energies are from the Fermi level, and states are counted down to −12 eV, or −17 for Zr 4d. A shell may have gaps between its marks, so its centre is a mean and needn't be a level. Weight in a distant band can pull a mark far out, and the centre too.", "Densities of states are of both spins, and are converged to about 5%, except beside narrow peaks and in dips. Those at the Fermi level are averaged over about 0.1 eV, so beside a steep edge they take in its tail.", "The rest of the states lies in shells that aren't named, such as most elements' outer s, or in no orbital, as between the atoms. Most metals' empty p shells aren't projected on, so their neighbours' counts and shares take in part of that weight.", "These states are calculated without spin–orbit coupling, which would split Au 5d."], "values": {"filled_shells": {"Zr 4d": {"electrons_per_atom": 3.1, "centre_eV": -1.67, "lower_mark_eV": -4.9, "upper_mark_eV": -0.4}, "Ag 4d": {"electrons_per_atom": 9.7, "centre_eV": -5.39, "lower_mark_eV": -6.3, "upper_mark_eV": -4.3}, "Au 5d": {"electrons_per_atom": 9.6, "centre_eV": -5.17, "lower_mark_eV": -6.2, "upper_mark_eV": -4.1}}, "states_at_the_fermi_level_per_eV_per_atom": 0.55, "mean_states_per_eV_per_atom_in_ranges_from_the_fermi_level": {"−1.5 to 0 eV": 0.81, "−0.3 to 0 eV": 0.53, "0 to 0.3 eV": 0.5, "0 to 1.5 eV": 0.76}, "shares_at_the_fermi_level_percent": {"Zr 4d": 64, "Ag 4d": 2, "Au 5d": 1, "the rest": 32}, "states_at_the_fermi_level_per_eV_per_atom_of_its_element": {"Zr 4d": 0.71, "Ag 4d": 0.033, "Au 5d": 0.046}}, "structure": {"cell": {"a": 4.938, "c": 6.548}, "sites": [["Zr", "1a", 0, 0, 0], ["Zr", "1b", 0.5, 0.5, 0.0078], ["Zr", "2c", 0.5, 0, 0.7118], ["Ag", "1a", 0, 0, 0.4701], ["Ag", "2c", 0.5, 0, 0.2447], ["Au", "1b", 0.5, 0.5, 0.4825]], "relaxed_in": "r²SCAN", "starting_structure": "a calculated one from the Open Quantum Materials Database"}, "ground_state": {"method": "r²SCAN", "program": "our DFT code", "energy_above_hull_meV_per_atom": 0, "magnetic_order": "none"}, "notes_on_the_results": {"notes": ["Within 1.5 eV of the Fermi level the density of states, per eV and atom and averaged over about 0.1 eV, is highest (1.37) at +1.10 eV. Within 1.5 eV of the Fermi level it is lowest (0.39) at +0.65 eV."]}, "run_times": {"this_property": ["Our DFT code, r²SCAN single point with density of states (8 atoms, 294 k-points, 1,690-point k-mesh for the density of states): 71 s on 4 vCPUs (AMD EPYC)."]}}